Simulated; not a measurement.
{"formula": "BaCa(CO3)2", "space_group": "P321", "property": "point defect", "of": {"defect": "interstitial H"}, "method": {"name": "HSE06 supercell at one k-point, with the atoms held where r²SCAN left them after a search in PBEsol, and corrected for its size", "program": "VASP 6.6.1, with our DFT code for the band gap and the permittivities, and pydefect 0.10.1 for the correction", "known_error": "Hydrogen's levels were 0.09 eV from measured ones on average in eight semiconductors, though in wide gaps it came out deep where a shallow state is also seen."}, "notes": ["Charges from +1 to −1 were calculated, in a supercell of 90 atoms whose images lie 10.6 Å apart. There, at one mean-value k-point, away from Γ, VASP relaxed eleven defect structures with PBEsol, and then, with r²SCAN, the best at each charge that the defect held. A relaxation stops, often at its first step in the second functional, once it is predicted to gain under 4 meV more in the first or 8 meV in the second, and that gain is counted. One that runs out of steps may have up to 50 meV left. The size correction (after Kumagai and Oba) uses a static permittivity of 7.0 to 7.9 by axis.", "Only its likeliest places were calculated, so a lower one may have been missed. Only the nearest neighbours are listed, so longer bonds may be left out.", "The remaining notes are on the crystal's structure and ground state.", "The gap in r²SCAN is typically 20 to 30% too narrow, by our tests."], "caution": "Some of these results are doubtful; see the notes after them.", "structure": {"cell": {"a": 8.69, "c": 6.125}, "sites": [["Ba", "3e", 0.3122, 0, 0], ["Ca", "3f", 0.6387, 0, 0.5], ["C", "2c", 0, 0, 0.2656], ["C", "2d", "1/3", "2/3", 0.1833], ["C", "2d", "1/3", "2/3", 0.6439], ["O", "6g", 0.0051, 0.8547, 0.2593], ["O", "6g", 0.1791, 0.6539, 0.1807], ["O", "6g", 0.1902, 0.5139, 0.6401]], "relaxed_in": "r²SCAN", "starting_structure": "a measured one from the Crystallography Open Database"}, "values": {"host_band_gap_eV": 6.1, "stable_charges": [1, -1], "transition_levels": [{"charges": "+1/-1", "above_valence_band_eV": 3.53, "below_conduction_band_eV": 2.57}]}, "ground_state": {"method": "r²SCAN", "program": "our DFT code", "energy_above_hull_meV_per_atom": 0, "magnetic_order": "none"}, "notes_on_the_results": {"notes": ["VASP then ran HSE06 on three of the defect's structures and on the perfect cell, with the atoms held. Those are the states that were stable in r²SCAN or might become so, and the hybrid hasn't tested any other charge. The valence-band top is the perfect cell's highest level, moved by r²SCAN's step from its k-point to the true top, and the gap of 6.1 eV is HSE06's by our DFT code.", "As the Fermi level rises through the gap, the defect's charge goes from +1 to −1. (+1/−1) lies 3.53 eV above the valence-band top and 2.57 eV below the conduction-band bottom. It takes more than one electron at once (negative U), and there the charge 0 lies 1.41 eV higher.", "Counting from the valence-band top, the study from r²SCAN's energies, in the same gap, has (+1/−1) at 3.43 eV.", "At a charge of +1, it has 1 O at 1.01 Å. At a charge of −1, it has 1 C at 1.09 Å.", "HSE06 often makes so wide a gap too narrow, by a few tenths of an eV or, in the widest, by over 2 eV, so levels may lie further from one edge or both than is given, and one just inside the true gap may be missed.", "Another form of this crystal is 3 meV per atom lower, so this one may be unstable to a distortion that this supercell can't hold."]}, "run_times": {"this_property": ["Our DFT code, r²SCAN single point (30 atoms, 36 k-points): 22 s on 4 vCPUs (AMD EPYC).", "Our DFT code, HSE06 single point (30 atoms, 18 k-points): 71 s on 16 vCPUs (AMD EPYC).", "Our DFT code, r²SCAN single point with band energies (30 atoms, 60 k-points, bands at 4 k-points): 23 s on 4 vCPUs (AMD EPYC).", "Our DFT code, r²SCAN DFPT Γ-point phonons, permittivity and Born charges with their ground state (30 atoms, 36 k-points, further k-points of its own for the field's response): 93 s on 16 vCPUs (AMD EPYC).", "pydefect, finite-size charge corrections, 14 runs: 2 to 3 s each on 4 vCPUs (Intel Xeon), summing to 30 s.", "Its runs, timed or not, include those on the perfect crystal, and the semilocal search for the defect's structures."]}}